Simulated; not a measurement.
{"formula": "Ti2FePd", "space_group": "P4/mmm", "property": "magnetocrystalline anisotropy and orbital moments", "method": {"name": "r²SCAN with spin–orbit coupling, in the projected form, by second variation, summed by tetrahedra", "program": "dft", "known_error": "On 20 ferromagnetic metals in our tests, given their measured structures and orders, it had the measured easy direction for 16 and the anisotropy constant within a factor of two for 10, but another order can reverse its sign. r²SCAN has no unique form for spins that can tilt. On 60 random magnets with small cells, in the DFT code but with smearing, older PAW data and coarser k-meshes, the spin–orbit part in its multicollinear form, which we trust less, differed from the projected form's by a median of 21%, and had the other sign for 6. In the projected form, second variation came within 10% of self-consistent runs for 56 of the 58 of those that had both."}, "notes": ["The anisotropy is for 0 K, and includes the dipolar energy. We haven't tested the orbital moments against measurements.", "The remaining notes are on the crystal's structure and ground state.", "r²SCAN can give a metal moments that are too large, or that the real one lacks, and can choose the wrong order."], "caution": "The crystal's structure or ground state is in some doubt; see the notes after the results.", "structure": {"cell": {"a": 3.027, "c": 6.366}, "sites": [["Ti", "2g", 0, 0, 0.2278], ["Fe", "1c", 0.5, 0.5, 0], ["Pd", "1d", 0.5, 0.5, 0.5]], "relaxed_in": "r²SCAN", "starting_structure": "a calculated one from the Alexandria database"}, "values": {"anisotropy_constant_MJ_per_m3": -0.011, "anisotropy_energy_meV_per_magnetic_atom": -0.0039, "easy_plane_at_right_angles_to": "c", "direction_is_clear_of_the_k_point_error": false, "orbital_moments_μB": {"spins along c": {"Ti": -0.011, "Fe": 0.03}, "spins along a": {"Ti": -0.007, "Fe": 0.031}}}, "ground_state": {"method": "r²SCAN", "program": "dft", "energy_above_hull_meV_per_atom": 0, "magnetic_order": "antiferromagnetic"}, "notes_on_the_results": {"notes": ["In the calculated order, spins are parallel out to 6.05 Å, and opposed in all of the Fe–Fe pairs at 6.37 Å and in none at 6.77 Å. The real crystal's pattern can be another.", "Spin–orbit coupling is added to the collinear state by second variation. In r²SCAN the spin moments within atomic spheres are Ti ±0.57, Fe ±1.95 μB. The magnetic atoms are taken to be those of Fe.", "The spins come out lying in the plane at right angles to c. Along c they cost 0.0039 meV per magnetic atom more, so K = −0.0107 MJ/m³, to within about 0.0191 from the k-points and how they are summed. K is too near its error, so which direction is easier isn't settled.", "In meV per magnetic atom, the energy along a less that along c is made of +0.0192 from spin–orbit coupling in second variation with smearing, −0.0051 from removing the smearing and −0.0180 from the dipolar fields between the atoms (without a sample's shape). Half the change in each element's spin–orbit energy is Ti +0.0130, Fe −0.0203, Pd +0.0247. That splits what two elements cause together equally between them, and would add up to the first part if second order were exact.", "Orbital moments are means over a site's atoms, projected on orthogonalised (Löwdin) atomic orbitals, in second variation, and positive where parallel to the atom's spin.", "The dipolar part is summed over the spin density of the run without spin–orbit coupling. It leaves out each atom's field on itself, taking an atom to be all the points that lie nearest to it. With touching spheres as the atoms, it would be −0.0184 meV per magnetic atom, in place of −0.0180.", "In its projected form, r²SCAN sees the spin density only along the direction that is being tested, so a tilt of the spins away from that direction has no exchange field.", "The finest k-mesh has 2,304 points. The directions' energies are summed on it by tetrahedra, which have no smearing but converge more slowly with the k-mesh. The density, the spin and orbital moments and the elements' shares have a Gaussian smearing of 0.1 eV. The PAW data and the cutoff, of 561 eV, are the defaults of the DFT code.", "The remaining notes are on the crystal's structure and ground state.", "Against the structure on which the magnetic orders were first compared, the lowest one's relaxation strains the crystal by up to 2.7%."]}, "run_times": {"this_property": ["r²SCAN single point (8 atoms, 288 k-points, spin-polarised): 50 s on 4 vCPUs (Intel Xeon).", "NumPy and SciPy, dipolar sum over the spin density: 7 s on 4 vCPUs (Intel Xeon).", "r²SCAN single point with force-theorem magnetic anisotropy, continued from the converged state (8 atoms, 288 k-points, 2,304-point k-mesh for the non-self-consistent bands, spin-polarised): 5.1 min on 4 vCPUs (Intel Xeon).", "Together these used 24 vCPU-minutes."]}}